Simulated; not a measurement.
{"formula": "LiAg2PuO4", "space_group": "P2/m", "property": "altermagnetism and spin splitting", "method": {"name": "r²SCAN+U (U = 1 eV on Pu)", "program": "dft", "known_error": "Its classing of a given order agreed with a second analysis for all 137 antiferromagnets in our tests, so it is as sure as the calculated order and structure."}, "notes": ["The values leave out spin–orbit coupling.", "The remaining notes are on the crystal's structure and ground state.", "The moments on plutonium are the spins alone, without the orbital moment, which opposes the spin and is usually as large or larger. The real moments on plutonium, and their order, may be quite different, or they may vanish.", "r²SCAN+U can choose the wrong magnetic order, or give one to a crystal that really has none."], "values": {"is_altermagnet": false, "largest_spin_moment_within_a_sphere_μB": 2.71}, "structure": {"cell": {"a": 5.214, "b": 3.532, "c": 6.567, "beta": 107.76}, "sites": [["Li", "1a", 0, 0, 0], ["Ag", "1f", 0, 0.5, 0.5], ["Ag", "1g", 0.5, 0, 0.5], ["Pu", "1e", 0.5, 0.5, 0], ["O", "2m", 0.3973, 0, 0.1717], ["O", "2n", 0.115, 0.5, 0.8298]], "relaxed_in": "r²SCAN+U (U = 1 eV on Pu)", "starting_structure": "a calculated one from the Alexandria database"}, "ground_state": {"method": "r²SCAN+U", "program": "dft", "energy_above_hull_meV_per_atom": 44, "magnetic_order": "antiferromagnetic"}, "notes_on_the_results": {"notes": ["In the calculated order, spins are opposed in all of the Pu–Pu pairs at 3.53 Å. The real crystal's pattern can be another.", "It isn't an altermagnet, since a translation takes one spin's atoms to the other's, which makes the two spins' bands the same at every k-point. None of the orders that were searched is one."]}}